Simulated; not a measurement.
{"formula": "Tl3Bi2TiTe6", "space_group": "C2/m", "property": "refractive index and optical absorption", "method": {"name": "r²SCAN+rVV10 by independent particles, moved to HSE06's gap, without excitons, local fields, phonons or spin–orbit coupling", "program": "dft", "known_error": "In our test on PbTe, whose gap spin–orbit coupling nearly closes, this method falsely made it a solar cell of 28% efficiency."}, "notes": ["Spin–orbit coupling, which is left out, may change the gap and this spectrum.", "HSE06 can hold up moments and open a false gap in a compound that is really a metal, as many with one d electron or a mixed valence are.", "The onsets share the error of HSE06's gap. In our tests on 44 magnetic insulators of 3d metals, HSE06 missed the measured gap, mostly an edge of absorption, by 0.7 eV on average, and was usually too wide.", "Coordinates of k are in the reciprocal axes of the conventional cell.", "The remaining notes are on the crystal's structure and ground state.", "Without spin–orbit coupling, the gap in r²SCAN+rVV10 of a compound of Pb, Bi or Po can be far wider than the real one, as it is in PbTe and Bi₂Te₃.", "r²SCAN+rVV10 can choose the wrong magnetic order, or give one to a crystal that really has none."], "caution": "Some of these results are doubtful; see the notes after them.", "values": {"refractive_index_at_long_wavelengths": 3.98, "electronic_permittivity": 15.8, "refractive_index_at_589_nm": 4.79, "refractive_index_at_589_nm_by_polarisation": {"at 27° from c": 4.49, "at 45° from a": 4.86, "along b": 5.0}, "birefringence_at_long_wavelengths": 0.195, "birefringence_at_589_nm": 0.512, "abbe_number": null, "onset_of_direct_absorption_at_1_per_μm_eV": 1.14, "onset_above_band_gap_eV": 0.32, "onset_of_direct_absorption_at_10_per_μm_eV": 1.43, "direct_absorption_at_589_nm_per_μm": 11, "efficiency_of_an_ideal_solar_cell_0.5_μm_thick_by_direct_absorption_percent": 20.8}, "structure": {"cell": {"a": 7.659, "b": 13.169, "c": 8.257, "beta": 107.9}, "sites": [["Tl", "2a", 0, 0, 0], ["Tl", "4g", 0, 0.3249, 0], ["Bi", "4h", 0, 0.1645, 0.5], ["Ti", "2d", 0, 0.5, 0.5], ["Te", "4i", 0.2636, 0, 0.7166], ["Te", "8j", 0.2241, 0.3457, 0.7111]], "relaxed_in": "r²SCAN+rVV10", "starting_structure": "a calculated one from the Alexandria database"}, "ground_state": {"method": "r²SCAN+rVV10", "program": "dft", "energy_above_hull_meV_per_atom": 23, "magnetic_order": "ferromagnetic", "kind_of_order_is_decided_in_this_method": false}, "notes_on_the_results": {"notes": ["Spin–orbit coupling takes much of r²SCAN+rVV10's gap, so this spectrum, which lacks it, may be far from the real one.", "Every transition is moved up by 0.94 eV, which makes the least direct gap 1.12 eV, as in HSE06. The band gap in HSE06 is 0.82 eV, and without a phonon or the flip of a spin nothing is absorbed between the two.", "The transition across r²SCAN+rVV10's least direct gap, at a point near k = (0, 0.37, 0), is weak: its Kane energy 2|p|²/m is 0.21 eV, as a mean over polarisations. The first transition at that point whose mean Kane energy is 1 eV or more lies 0.39 eV higher.", "Some polarisation reaches 1 per μm at 1.12 eV, and at 1.27 eV all of them do, a spread of 0.14 eV. The first polarisation lies along b and the last nearly perpendicular to the ab plane, 90° apart.", "Up to 8 eV, the mean ε₂, smoothed by 0.1 eV, has peaks of 5.5 at 1.5 eV and 39 at 3.3 eV.", "Light of 589 nm lies above the direct gap, so the index there is the real part of a complex one, which we haven't tested and which can change fast with the wavelength. The mean index rises by 0.7809 from 656 to 486 nm, for an Abbe number of 4.9, which doesn't count, since the crystal absorbs at or near those wavelengths.", "Sunlight (AM1.5G) offers 53.2 mA/cm² above the band gap of 0.82 eV, of which a film 500 nm thick on a mirror, with no reflection at its front, absorbs 42.6 by direct transitions. With only the radiative loss of a perfect absorber with that gap, a film's efficiency would be 20.8%. That is as uncertain as the absorption near the edge.", "The shift exceeds the gap that it corrects, so the strength of the absorption near the edge is uncertain. Where that absorption is strong, the index is uncertain too, even at long wavelengths. In a magnet one shift for all transitions is crude, and those within an ion's own shell, which colour many such crystals, are missing. With Tl and Bi, spin–orbit coupling could lower the edge by anything from almost nothing to about 1.2 eV, and no value from this spectrum is corrected for that. If p, d or f levels of Tl, Bi and Te form a band edge, spin–orbit coupling mixes them, which can brighten a weak or forbidden transition, though not one that parity forbids, and can shrink the spread between polarisations.", "The remaining notes are on the crystal's structure and ground state.", "The magnetic order is undecided, since the lowest states are too close to rank with confidence."]}, "run_times": {"this_property": ["HSE06 single point with band energies, 2 runs (12 atoms, 3×3×3 k-mesh, bands at 9 k-points, spin-polarised): 2.2 to 3.8 min each on 16 vCPUs (Intel Xeon).", "PBEsol+U single point, 2 runs (12 atoms, 8 k-points, spin-polarised): 16 to 20 s each on 4 vCPUs (Intel Xeon).", "PBEsol+U search for the lowest filling of the orbitals (12 atoms, 8 k-points, spin-polarised, light settings): 4.1 min on 4 vCPUs (Intel Xeon).", "r²SCAN+rVV10 single point with independent-particle optics (12 atoms, 294 k-points, 163 bands, k·p interpolation between the k-points, spin-polarised): 2.9 min on 16 vCPUs (Intel Xeon).", "r²SCAN+rVV10 single point with independent-particle optics (12 atoms, 294 k-points, 1 k-point for the optics, 22 empty bands, spin-polarised): 6.6 min on 16 vCPUs (Intel Xeon).", "Together these used 4.5 vCPU-hours."]}}